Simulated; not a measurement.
{"formula": "CoInGaO4", "space_group": "Imma", "property": "magnetic ground state among collinear orders", "method": {"name": "r²SCAN+U (U = 2.3 eV on Co)", "program": "dft", "known_error": "On oxides and halides with a U in our tests, it told rightly whether a magnet has a net moment or is an antiferromagnet in 158 of 184, missed measured ordered moments by 0.3 μB on average, and gave an order to 10 of 11 that really have none. Its competing phases and elements may have used any of our builds. Put on one zero, their energies agreed within 0.13 meV per atom in nine of ten, but about one magnetic run in fifty ended in another state."}, "notes": ["The moments are spins alone, and a site's is that within a sphere whose radius is about 0.4 of its atom's shortest bond.", "A label such as O1 counts that element's sites, in the structure's order.", "In our tests on oxides, the gap in r²SCAN with a U missed measured ones by 0.5 eV on average, and was about as often too wide as too narrow."], "caution": "Some of these results are doubtful; see the notes after them.", "values": {"magnetic_order": "antiferromagnetic", "kind_of_order_is_decided_in_this_method": true, "net_moment_μB_per_formula_unit": 0.0, "site_moments_μB": {"Co": [2.63, -2.63], "O1": [0.07, -0.07]}, "list_of_orders": [{"order": "the ground state's order (spins opposed in none of the Co–Co pairs at 3.00 Å, all at 5.30 Å and none at 6.19 Å)", "energy_meV_per_magnetic_atom": -4.2}, {"order": "spins opposed in half of the Co–Co pairs at 3.00 Å, half at 5.30 Å and all at 6.19 Å", "energy_meV_per_magnetic_atom": -3.9}, {"order": "spins opposed in none of the Co–Co pairs at 3.00 Å, half at 5.30 Å and all at 6.19 Å", "energy_meV_per_magnetic_atom": -3.8}, {"order": "spins opposed in all of the Co–Co pairs at 3.00 Å, none at 5.30 Å and none at 6.19 Å", "energy_meV_per_magnetic_atom": -3.0}, {"order": "parallel spins", "energy_meV_per_magnetic_atom": 0}]}, "structure": {"cell": {"a": 5.998, "b": 6.188, "c": 8.599}, "sites": [["Co", "4c", 0.25, 0.25, 0.25], ["In", "4a", 0, 0, 0], ["Ga", "4e", 0, 0.25, 0.6299], ["O", "8h", 0, 0.0053, 0.2506], ["O", "8i", 0.2498, 0.25, 0.0022]], "relaxed_in": "r²SCAN+U (U = 2.3 eV on Co)", "starting_structure": "a calculated one from the Alexandria database"}, "ground_state": {"method": "r²SCAN+U", "program": "dft", "energy_above_hull_meV_per_atom": 42}, "notes_on_the_results": {"notes": ["By their coarse meshes of k-points, the list's energies can be several meV off.", "Spins are parallel out to 3.00 Å, and opposed in all of the Co–Co pairs at 5.30 Å and in none at 6.00 Å. The spins form alternating (001) layers, 4.3 Å apart.", "This is the lowest state found from nine collinear starts. The list's distances and energies, per Co, are from rougher runs with fewer k-points, on the structure relaxed from parallel spins. With the full k-points, and relaxed only where that promised a gain, this state lies 4.2 meV per Co below parallel spins. Relaxing this order promised next to no gain, so its structure is the one to which the parallel start relaxed. The list leaves out further states, from −2.3 up.", "The electrons with a U may settle in several states, and this is the lowest that a search found in this cell."]}}